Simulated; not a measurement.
{"formula": "Li4MgBr6", "space_group": "Cc", "property": "Bader charges", "method": {"name": "r²SCAN+rVV10, with Bader's analysis of the density", "program": "our DFT code", "known_error": "In our tests on over 100 crystals, our DFT code's and VASP's mean charges of an element differed by 0.01 e in the median, and by about 0.3 e at most, in perchlorates, where our DFT code's match a calculation with all the electrons."}, "notes": ["A Bader charge is not an oxidation state: in a salt it's usually smaller, and in an alloy it also counts how the atoms share the space.", "Our own script averages the atoms' charges, and gives any maximum of the density on a bond between two like atoms of a non-metal or metalloid to those atoms.", "The remaining notes are on the crystal's structure and ground state.", "The gap of a halide in r²SCAN+rVV10 is typically 25 to 35% too narrow, by our tests."], "caution": "The crystal's structure or ground state is in some doubt; see the notes after the results.", "values": {"mean_charges_e": {"Li": 0.9, "Mg": 1.69, "Br": -0.88}, "mean_basin_volumes_Å3": {"Li": 4.0, "Mg": 6.4, "Br": 44.1}}, "structure": {"cell": {"a": 12.126, "b": 7.337, "c": 13.298, "beta": 103.51}, "sites": [["Li", "4a", 0, 0.0575, 0], ["Li", "4a", 0.1149, 0.2339, 0.7849], ["Li", "4a", 0.1513, 0.4139, 0.4912], ["Li", "4a", 0.3342, 0.2068, 0.1527], ["Mg", "4a", 0.4223, 0.2359, 0.7349], ["Br", "4a", 0.0153, 0.2532, 0.5772], ["Br", "4a", 0.1127, 0.406, 0.2934], ["Br", "4a", 0.1703, 0.249, 1.0071], ["Br", "4a", 0.2855, 0.0258, 0.7858], ["Br", "4a", 0.3461, 0.256, 0.5444], ["Br", "4a", 0.4284, 0.4447, 0.3025]], "relaxed_in": "r²SCAN+rVV10", "starting_structure": "a calculated one from the Alexandria database"}, "ground_state": {"method": "r²SCAN+rVV10", "program": "our DFT code", "energy_above_hull_meV_per_atom": 76, "magnetic_order": "none"}, "notes_on_the_results": {"notes": ["The remaining notes are on the crystal's structure and ground state.", "The crystal's relaxation moved far from the starting structure."]}, "run_times": {"this_property": ["Our DFT code, r²SCAN+rVV10 single point with Bader charges (22 atoms, 72 k-points): 25 s on 16 vCPUs (Intel Xeon)."]}}